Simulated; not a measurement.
{"material": "amorphous Si₇₈B₁₃Ca₉ oxynitride with 10% N", "nominal_atomic_percent": {"B": 4.72, "Ca": 3.26, "N": 6.37, "O": 57.36, "Si": 28.29}, "how_its_cells_were_made": "The learned potential PET-MAD-S 1.6 cooled 6 melts of about 100 atoms (starting temperature 4300 to 4500 K) at 120 K/ps, with its pressure corrected to DFT's, to 45% of their starting temperature, and then to 300 K in a few ps. VASP, in r²SCAN+rVV10 without spin, then relaxed each glass's atoms and volume at 0 K. Springs kept the hot anions from pairing. So fast a quench leaves more disorder than a real glass has, and the composition may really crystallise or unmix.", "cell": "Number 2 of 6. One cell's values scatter about the glass's.", "atoms_in_the_cell": {"B": 4, "Ca": 4, "N": 6, "O": 57, "Si": 28}, "structure": {"method": "A learned potential's quench, last relaxed in r²SCAN+rVV10 by our DFT code.", "cubic_cell_side_angstrom": 11.283, "positions_angstrom": {"B": [[5.41, 10.98, 1.7], [10.8, 1.67, 2.13], [7.16, 10.96, 6.3], [2.28, 6.09, 2.52]], "Ca": [[5.64, 6.16, 2.44], [3.38, 9.81, 10.75], [4.75, 9.17, 4.6], [0.42, 10.59, 8.22]], "N": [[9.04, 9.86, 3.72], [6.52, 10.21, 2.39], [1.33, 6.31, 3.59], [4.5, 0.61, 2.09], [5.43, 6.2, 9.98], [6.67, 10.32, 5.16]], "O": [[3.03, 10.48, 4.06], [5.51, 10.36, 0.32], [10.19, 7.92, 11.13], [8.74, 3.63, 9.75], [3.19, 6.0, 5.73], [10.72, 2.92, 2.62], [0.37, 6.27, 5.79], [9.68, 6.12, 9.0], [2.32, 0.88, 0.29], [10.63, 0.65, 3.0], [11.14, 3.86, 8.71], [5.0, 4.31, 6.69], [5.96, 8.0, 6.91], [1.41, 3.32, 11.01], [0.47, 1.4, 9.59], [9.41, 2.53, 5.01], [7.06, 1.59, 9.4], [10.33, 5.21, 11.09], [10.07, 4.88, 4.07], [5.38, 3.55, 9.57], [5.89, 4.56, 0.88], [2.59, 10.81, 8.84], [3.06, 7.71, 10.21], [11.07, 1.47, 0.8], [10.04, 7.4, 3.89], [8.23, 9.69, 0.18], [6.27, 7.94, 0.67], [1.31, 10.76, 5.96], [7.7, 0.97, 6.29], [0.66, 3.28, 4.92], [2.0, 8.31, 5.41], [3.34, 5.77, 8.29], [3.52, 6.56, 2.55], [7.2, 10.34, 7.56], [6.94, 8.37, 9.36], [7.43, 3.45, 7.56], [3.9, 10.84, 6.46], [8.32, 7.97, 5.78], [0.64, 1.86, 7.12], [3.41, 3.06, 1.32], [10.54, 9.98, 1.29], [7.15, 5.68, 6.19], [4.91, 9.79, 8.63], [4.7, 1.19, 8.31], [6.86, 3.22, 5.08], [7.99, 6.47, 10.92], [1.8, 5.24, 1.5], [9.52, 1.78, 8.2], [6.1, 7.28, 4.36], [7.72, 1.04, 3.64], [0.47, 9.65, 3.55], [2.65, 1.64, 5.39], [4.69, 1.49, 10.85], [2.42, 3.77, 6.88], [3.52, 4.96, 10.78], [10.7, 9.09, 5.82], [10.42, 10.19, 9.88]], "Si": [[3.74, 6.39, 9.73], [0.87, 9.45, 5.09], [9.85, 9.53, 11.18], [3.78, 1.51, 0.93], [11.05, 2.28, 8.41], [9.45, 8.59, 4.83], [5.47, 1.92, 9.54], [9.56, 6.58, 10.6], [3.54, 4.94, 6.92], [7.47, 10.69, 3.74], [2.78, 0.03, 5.35], [10.51, 3.34, 4.17], [1.6, 2.66, 6.06], [6.3, 9.11, 8.07], [6.8, 9.5, 0.87], [2.49, 4.16, 0.57], [6.88, 7.22, 5.75], [11.02, 6.16, 4.24], [5.3, 4.66, 10.74], [8.15, 2.55, 8.68], [10.01, 4.62, 9.58], [3.97, 11.03, 8.06], [7.89, 1.94, 4.98], [6.59, 4.18, 6.38], [1.84, 6.7, 5.18], [6.65, 7.23, 10.48], [1.01, 1.74, 11.09], [10.45, 10.33, 2.84]]}}, "density": {"method": "The volume that VASP's r²SCAN+rVV10 gave after the learned potential's quench.", "known_error": "It was 4% from the measured density (root mean square) in 45 oxide glasses and dense films.", "g_per_cm3": 2.3}, "thermal_conductivity": {"method": "Calculated by the harmonic theory of Allen and Feldman, in r²SCAN+rVV10 without spin, by our plane-wave PAW DFT code. That relaxed the cell's atoms again at its volume, to 0.003 eV/Å, and found its force constants by perturbation theory, at 500 eV and Γ. They were interpolated to 4×4×4 wavevectors, with the long-ranged forces of the Born charges. A mode's diffusivity sums its couplings to the others by the heat flux, and we gave that sum's delta function a Gaussian's standard deviation of 1.5 meV, which is four spacings of the lower half of the modes. The modes have Bose–Einstein statistics, and the structure is frozen at every temperature. Anharmonicity, the long free paths of sound waves, any electrons' heat and a film's interfaces are left out.", "known_error": "It usually reads low, and it failed its check on films. For about 55 bulk oxide glasses at room temperature, it gave a median 0.8 of the measured value, and 0.65 to 1.1 for eight in ten. About a quarter of those were measured as diffusivities, which we multiplied by our own heat capacities. For 19 oxide and nitride films the median was 0.8 too, but that range was 0.5 to 1.6, and it predicted the changes between one laboratory's films no better than assuming none. In–Zn and In–Ga–Zn oxides read 0.45 to 0.75, and no oxide of Hf or Zr could be checked. Other temperatures are nearly unchecked, and the cold values can be much lower still, as Si₃N₄'s was at 100 K.", "at_300_k_w_per_m_k": 0.835, "along_x_y_and_z_at_300_k_w_per_m_k": [0.818, 0.993, 0.694], "by_temperature_w_per_m_k": {"100 K": 0.423, "150 K": 0.584, "200 K": 0.695, "250 K": 0.775, "300 K": 0.835, "400 K": 0.917, "500 K": 0.969, "600 K": 1.0}}, "dielectric_response": {"method": "Perturbation theory in r²SCAN+rVV10 by our DFT code, on a shifted 2×2×2 mesh, with the ions' part from the harmonic modes at Γ. One soft mode can dominate that part in a cell.", "known_error": "These weren't themselves checked against measurements. In 356 oxide cells both constants were a median 2% above those of a method in VASP, whose static constant erred by about 25% against measured oxides. That one was 1.6 to 1.8 times too high for five of nine films with much La or Zr, and only 0.4 to 0.6 of the four highest measured constants, those of Nb₂O₅, SrTa₂O₆, LaLuO₃ and a bismuth borate.", "electronic_dielectric_constant": 2.34, "static_dielectric_constant": 5.34, "mean_born_charges_e": {"B": 2.02, "Ca": 2.36, "N": -1.92, "O": -1.65, "Si": 3.14}}, "run_times": ["r²SCAN+rVV10 relaxation, perturbation theory with a field and Allen–Feldman sums in our DFT code (99 atoms): 469 s on 16 vCPUs (AMD EPYC)."]}